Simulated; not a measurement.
{"material": "Tb on BeTe(110)", "family": "semiconductors under one contact", "design": {"semiconductor": "BeTe", "face": "(110)", "contact": "Tb"}, "name": "Tb on BeTe(110)", "semiconductor": "BeTe", "semiconductor_face": "(110)", "contact": "Tb", "contact_structure": "hcp", "contact_space_group": "P6_3/mmc", "spin": "none, so any magnetic order is left out", "terminating_element": null, "segregated_element": null, "method": "Periodic cells of alternating semiconductor and contact, each with two interfaces and its own orientation of the contact, which takes the strain. The learned potential PET-MAD chose each cell's endings and arrangement. Our DFT code then relaxed all but the semiconductor's middle in r²SCAN (PAW, 480 eV). A barrier joins r²SCAN's Fermi level to the bulk's HSE06 band edges through the electrostatic potential in that middle, with spin–orbit coupling in the valence edge. It and the interface energy are means of the cell's two interfaces. The interface energy is against the bulk semiconductor and the strained contact, whose strain energy is the learned potential's, at the chemical potentials given, which are in the middle of any range that is left free, and against the pure element for any added atoms. That with no reservoir has each cell at the potentials that favour it least, of those that the two crystals allow. A relaxation has settled once its forces are under 0.12 eV/Å and the next step promises under 0.03 eV, or once they are under 0.35 eV/Å and two steps have gained under 0.03 eV.", "check_against_measurements": {"summary": "The calculated electron barriers were compared with 84 published values, for cleanly laid metals and a few silicides on 16 semiconductors, and their difference between two semiconductors under one contact was 0.42 eV off (root mean square), or 0.38 eV without two partly finished cases. Diamond, SiC, GaN and ZnO were then set aside, as their barriers had been 0.6 to 1.2 eV off in separate checks of changing the contact, and on the other eleven it was 0.30 eV off, against 0.58 eV for predicting none, with barriers that were 0.16 eV too low on average, and nearly 0.4 eV on ZnS, ZnTe and CdTe. The difference between two contacts on one III–V crystal was worse than predicting none, and so was that between two nitrides or other such compounds on Si or Ge. On Ge, counting a later comparison, six of the seven contacts that were calculated under 0.35 eV measure 0.49 to 0.60. The ordered alloys, InAs, GaSb, AlSb, AlP, BP, BAs, BeTe, CdSe, the polar faces of CdS, compound contacts on any of these but Si and Ge, hole barriers, interface energies and the effect of changing the face are unchecked.", "properties": {"electron barrier": {"bar": "missed, with an error in a change of 0.42 eV, against a bar of 0.40 and 1.50 for predicting no change, once two partly finished cases are counted", "least_change_taken_as_resolved": "0.45 eV"}}, "failed": {"a barrier's change between two contacts on one III–V crystal": "an error in a change of 0.22 eV, against a bar of 0.40 and 0.17 for predicting no change", "a barrier's change between two nitrides or other such compounds on Si or Ge": "an error in a change of 0.36 eV, against a bar of 0.40 and 0.26 for predicting no change"}}, "known_limit": "Where our DFT code holds a lanthanide's 4f shell in the core, it uses pslibrary's PAW files with an added f projector. That projector was set by agreement with VASP, so a repeat in VASP isn't wholly independent.", "notes": ["the 4f electrons of Tb are held in the core, as for a trivalent atom", "every interface is clean and at 0 K; the search lets the outer 3 to 4 Å of each crystal mix, which for a reactive metal can take up most or all of the contact, as that may be only 11 Å thick", "the search is short and can miss the lowest arrangement, and the barriers have no image lowering or band bending", "the k-mesh is shifted to leave out the zone's centre, so states at a band's very edge aren't sampled; a negative barrier means that the Fermi level lies in the band, and its size is rough", "VASP supplied the band edges' small steps from the k-mesh to the true extrema, and the spin–orbit shift", "the learned potential was given Y in place of Tb"], "caution": "Some of these results are doubtful; see the notes after them.", "electron_barrier_eV": 0.87, "hole_barrier_eV": 1.54, "hse06_band_gap_eV": 2.41, "interface_energy_J_per_m2": -1.3, "interface_energy_with_no_reservoir_J_per_m2": -1.05, "values_are": "means over the cells", "cells_without_a_result": 0, "barrier_standard_error_eV": 0.08, "barrier_standard_error_is": "from the 0.14 eV by which such a contact's cells usually scatter", "chemical_potentials_against_the_elements_eV": {"Be": -0.47, "Te": -0.47, "Tb": 0.0}, "cells": [{"contact_face": "(0001)", "contact_strains_percent": [5.4, -7.0], "area_angstrom2": 90.6, "formula": "Be54Tb37Te60", "electron_barrier_eV": 0.88, "hole_barrier_eV": 1.53, "interface_energy_J_per_m2": -1.48, "rough_electron_barriers_at_the_semiconductors_upper_and_lower_faces_from_the_field_in_its_middle_eV": [0.96, 0.8], "k_mesh": [4, 2, 1], "largest_force_eV_per_angstrom": 0.09, "relaxation_settled": true, "thickest_mixed_layer_angstrom": 3.1, "contact_atoms": 37, "contact_atoms_over_3.6_angstrom_from_the_semiconductors": 9, "structure_from_the_learned_potential": {"lattice_angstrom": [[4.002, 5.66, 0.0], [-12.007, 5.66, 0.0], [-2.357, 0.746, 41.512]], "species": ["Tb", "Tb", "Tb", "Tb", "Tb", "Tb", "Tb", "Tb", "Te", "Te", "Te", "Te", "Tb", "Tb", "Be", "Tb", "Tb", "Be", "Tb", "Be", "Tb", "Te", "Be", "Te", "Te", "Te", "Be", "Te", "Te", "Te", "Te", "Be", "Be", "Be", "Be", "Be", "Be", "Be", "Be", "Te", "Te", "Te", "Te", "Te", "Te", "Te", "Te", "Be", "Be", "Be", "Be", "Te", "Te", "Te", "Te", "Be", "Be", "Be", "Be", "Te", "Te", "Te", "Te", "Be", "Be", "Be", "Be", "Te", "Te", "Te", "Te", "Be", "Be", "Be", "Be", "Te", "Te", "Te", "Te", "Be", "Be", "Be", "Be", "Te", "Te", "Te", "Te", "Be", "Be", "Be", "Be", "Te", "Te", "Te", "Te", "Be", "Be", "Be", "Be", "Te", "Te", "Te", "Te", "Be", "Be", "Be", "Be", "Be", "Be", "Te", "Be", "Te", "Be", "Te", "Te", "Te", "Te", "Be", "Te", "Be", "Te", "Tb", "Tb", "Tb", "Be", "Be", "Tb", "Tb", "Tb", "Te", "Te", "Be", "Te", "Te", "Tb", "Tb", "Tb", "Tb", "Tb", "Tb", "Tb", "Tb", "Tb", "Tb", "Tb", "Tb", "Tb", "Tb", "Tb", "Tb", "Tb"], "cartesian_positions_angstrom": [[-7.795, 4.357, -18.153], [-4.427, 3.613, -18.312], [0.193, 5.431, -18.1], [-1.477, 2.322, -17.699], [-9.966, 8.418, -17.57], [-7.365, 10.901, -17.922], [-2.86, 6.546, -17.457], [-6.328, 7.323, -17.571], [-0.012, 7.492, -15.672], [-4.204, 8.548, -15.525], [0.32, 1.608, -15.234], [-7.907, 8.865, -15.366], [-8.924, 5.91, -15.078], [-5.593, 4.463, -14.794], [-2.251, 7.24, -14.619], [-1.824, 4.126, -14.647], [2.083, 5.43, -14.461], [-3.537, 6.194, -13.488], [-6.049, 7.793, -13.075], [-3.167, 8.202, -13.012], [-0.483, 7.13, -12.573], [-7.895, 4.779, -12.4], [-1.895, 2.521, -12.202], [0.055, 4.139, -12.073], [-8.023, 10.123, -12.057], [-3.834, 4.307, -12.091], [-9.858, 8.804, -11.509], [-5.952, 7.104, -10.04], [-9.979, 7.038, -9.973], [-2.05, 1.399, -10.011], [-2.053, 7.1, -9.998], [-7.911, 5.691, -10.012], [-8.035, 11.32, -9.967], [-3.999, 5.66, -9.945], [-0.085, 5.654, -9.879], [-5.984, 8.492, -8.001], [-9.98, 8.486, -7.964], [-2.038, 2.831, -7.976], [-1.993, 8.498, -7.971], [-7.99, 4.247, -8.052], [-7.993, 9.904, -8.005], [-0.005, 4.193, -7.993], [-4.007, 4.233, -8.006], [-6.004, 7.075, -6.004], [-2.001, 7.075, -6.004], [-10.006, 7.075, -6.004], [-2.001, 1.415, -6.004], [-8.005, 5.66, -6.004], [-4.002, 5.66, -6.004], [0.0, 0.0, -6.004], [0.0, 5.66, -6.004], [-8.005, 4.245, -4.002], [-4.002, 4.245, -4.002], [-8.005, 9.905, -4.002], [0.0, 4.245, -4.002], [-6.004, 8.49, -4.002], [-6.004, 2.83, -4.002], [2.001, 2.83, -4.002], [-2.001, 2.83, -4.002], [-6.004, 7.075, -2.001], [-2.001, 7.075, -2.001], [-10.006, 7.075, -2.001], [-2.001, 1.415, -2.001], [-8.005, 5.66, -2.001], [-4.002, 5.66, -2.001], [0.0, 0.0, -2.001], [0.0, 5.66, -2.001], [-8.005, 4.245, 0.0], [-4.002, 4.245, 0.0], [-8.005, 9.905, 0.0], [0.0, 4.245, 0.0], [-6.004, 8.49, 0.0], [-6.004, 2.83, 0.0], [2.001, 2.83, 0.0], [-2.001, 2.83, 0.0], [-6.004, 7.075, 2.001], [-2.001, 7.075, 2.001], [-10.006, 7.075, 2.001], [-2.001, 1.415, 2.001], [-8.005, 5.66, 2.001], [-4.002, 5.66, 2.001], [0.0, 0.0, 2.001], [0.0, 5.66, 2.001], [-8.005, 4.245, 4.002], [-4.002, 4.245, 4.002], [-8.005, 9.905, 4.002], [0.0, 4.245, 4.002], [-6.004, 8.49, 4.002], [-6.004, 2.83, 4.002], [2.001, 2.83, 4.002], [-2.001, 2.83, 4.002], [-6.004, 7.075, 6.004], [-2.001, 7.075, 6.004], [-10.006, 7.075, 6.004], [-2.001, 1.415, 6.004], [-8.005, 5.66, 6.004], [-4.002, 5.66, 6.004], [0.0, 0.0, 6.004], [0.0, 5.66, 6.004], [0.012, 4.198, 7.914], [-4.035, 4.237, 7.996], [-8.01, 4.249, 8.053], [-7.985, 9.881, 8.089], [-2.009, 2.873, 7.919], [-9.979, 8.488, 7.966], [-2.028, 8.494, 7.997], [-6.005, 8.478, 8.036], [-0.029, 5.756, 9.702], [-3.99, 5.597, 10.001], [-1.995, 1.408, 9.842], [-8.039, 11.344, 10.059], [-2.042, 7.066, 10.021], [-7.95, 5.594, 10.088], [-9.982, 7.055, 10.004], [-5.991, 7.106, 10.157], [-0.006, 4.511, 11.759], [-3.991, 4.049, 11.914], [1.329, 2.56, 11.979], [-7.865, 4.262, 12.21], [-5.438, 8.122, 12.336], [-8.173, 10.624, 12.649], [-8.119, 7.332, 12.942], [-1.733, 2.194, 12.741], [-2.313, 6.282, 13.062], [-10.879, 6.987, 13.651], [-5.544, 7.094, 14.16], [1.318, 3.949, 14.444], [-5.521, 4.24, 14.482], [-5.853, 9.986, 14.709], [0.124, 7.134, 14.912], [-1.526, 3.981, 15.516], [-9.974, 7.107, 15.547], [-3.59, 7.824, 15.452], [-7.572, 6.217, 15.812], [-0.65, 0.881, 15.772], [-8.47, 8.762, 17.384], [-1.664, 6.353, 17.56], [-3.53, 3.33, 17.753], [-6.907, 4.073, 18.056], [-5.404, 7.199, 17.811], [0.266, 3.221, 18.055], [-10.202, 5.551, 18.236], [2.19, 6.117, 18.73], [-1.604, 8.049, 20.606], [-4.261, 5.525, 20.604], [-7.704, 6.474, 20.683], [0.888, 1.757, 21.181], [1.784, 8.491, 21.023], [-5.035, 8.83, 20.825], [3.509, 4.096, 20.86], [0.043, 5.227, 20.945]]}, "structure_relaxed_in_r2scan": {"lattice_angstrom": [[4.002, 5.66, 0.0], [-12.007, 5.66, 0.0], [-2.33, 0.751, 41.441]], "species": ["Tb", "Tb", "Tb", "Tb", "Tb", "Tb", "Tb", "Tb", "Te", "Te", "Te", "Te", "Tb", "Tb", "Be", "Tb", "Tb", "Be", "Tb", "Be", "Tb", "Te", "Be", "Te", "Te", "Te", "Be", "Te", "Te", "Te", "Te", "Be", "Be", "Be", "Be", "Be", "Be", "Be", "Be", "Te", "Te", "Te", "Te", "Te", "Te", "Te", "Te", "Be", "Be", "Be", "Be", "Te", "Te", "Te", "Te", "Be", "Be", "Be", "Be", "Te", "Te", "Te", "Te", "Be", "Be", "Be", "Be", "Te", "Te", "Te", "Te", "Be", "Be", "Be", "Be", "Te", "Te", "Te", "Te", "Be", "Be", "Be", "Be", "Te", "Te", "Te", "Te", "Be", "Be", "Be", "Be", "Te", "Te", "Te", "Te", "Be", "Be", "Be", "Be", "Te", "Te", "Te", "Te", "Be", "Be", "Be", "Be", "Be", "Be", "Te", "Be", "Te", "Be", "Te", "Te", "Te", "Te", "Be", "Te", "Be", "Te", "Tb", "Tb", "Tb", "Be", "Be", "Tb", "Tb", "Tb", "Te", "Te", "Be", "Te", "Te", "Tb", "Tb", "Tb", "Tb", "Tb", "Tb", "Tb", "Tb", "Tb", "Tb", "Tb", "Tb", "Tb", "Tb", "Tb", "Tb", "Tb"], "cartesian_positions_angstrom": [[-7.801, 4.406, -18.204], [-4.45, 3.653, -18.295], [0.25, 5.446, -18.12], [-1.516, 2.361, -17.702], [-9.994, 8.425, -17.557], [-7.454, 10.925, -17.939], [-2.832, 6.49, -17.384], [-6.349, 7.337, -17.532], [-0.002, 7.455, -15.681], [-4.211, 8.582, -15.563], [0.293, 1.609, -15.243], [-7.942, 8.865, -15.363], [-8.933, 5.925, -15.095], [-5.564, 4.468, -14.787], [-2.263, 7.242, -14.649], [-1.873, 4.109, -14.658], [2.078, 5.411, -14.479], [-3.573, 6.216, -13.522], [-6.048, 7.828, -13.137], [-3.161, 8.276, -13.103], [-0.504, 7.178, -12.602], [-7.959, 4.772, -12.377], [-1.911, 2.558, -12.168], [0.038, 4.154, -12.058], [-8.036, 10.104, -12.03], [-3.828, 4.346, -12.047], [-9.885, 8.798, -11.552], [-5.939, 7.104, -10.038], [-9.97, 7.05, -9.963], [-2.034, 1.399, -10.003], [-2.028, 7.086, -9.955], [-7.903, 5.69, -10.047], [-8.018, 11.324, -9.969], [-3.991, 5.67, -9.947], [-0.055, 5.635, -9.918], [-5.973, 8.486, -8.026], [-9.976, 8.488, -7.981], [-2.03, 2.829, -7.996], [-1.985, 8.501, -7.979], [-7.985, 4.251, -8.04], [-7.983, 9.905, -7.989], [0.003, 4.206, -7.985], [-4.0, 4.238, -7.983], [-6.004, 7.075, -6.004], [-2.001, 7.075, -6.004], [-10.006, 7.075, -6.004], [-2.001, 1.415, -6.004], [-8.005, 5.66, -6.004], [-4.002, 5.66, -6.004], [0.0, 0.0, -6.004], [0.0, 5.66, -6.004], [-8.005, 4.245, -4.002], [-4.002, 4.245, -4.002], [-8.005, 9.905, -4.002], [0.0, 4.245, -4.002], [-6.004, 8.49, -4.002], [-6.004, 2.83, -4.002], [2.001, 2.83, -4.002], [-2.001, 2.83, -4.002], [-6.004, 7.075, -2.001], [-2.001, 7.075, -2.001], [-10.006, 7.075, -2.001], [-2.001, 1.415, -2.001], [-8.005, 5.66, -2.001], [-4.002, 5.66, -2.001], [0.0, 0.0, -2.001], [0.0, 5.66, -2.001], [-8.005, 4.245, 0.0], [-4.002, 4.245, 0.0], [-8.005, 9.905, 0.0], [0.0, 4.245, 0.0], [-6.004, 8.49, 0.0], [-6.004, 2.83, 0.0], [2.001, 2.83, 0.0], [-2.001, 2.83, 0.0], [-6.004, 7.075, 2.001], [-2.001, 7.075, 2.001], [-10.006, 7.075, 2.001], [-2.001, 1.415, 2.001], [-8.005, 5.66, 2.001], [-4.002, 5.66, 2.001], [0.0, 0.0, 2.001], [0.0, 5.66, 2.001], [-8.005, 4.245, 4.002], [-4.002, 4.245, 4.002], [-8.005, 9.905, 4.002], [0.0, 4.245, 4.002], [-6.004, 8.49, 4.002], [-6.004, 2.83, 4.002], [2.001, 2.83, 4.002], [-2.001, 2.83, 4.002], [-6.004, 7.075, 6.004], [-2.001, 7.075, 6.004], [-10.006, 7.075, 6.004], [-2.001, 1.415, 6.004], [-8.005, 5.66, 6.004], [-4.002, 5.66, 6.004], [0.0, 0.0, 6.004], [0.0, 5.66, 6.004], [0.017, 4.212, 7.909], [-4.026, 4.247, 7.99], [-8.015, 4.26, 8.047], [-7.988, 9.892, 8.068], [-2.001, 2.873, 7.942], [-9.975, 8.488, 7.989], [-2.028, 8.503, 8.013], [-6.009, 8.483, 8.061], [-0.014, 5.77, 9.721], [-3.973, 5.61, 10.011], [-1.99, 1.42, 9.846], [-8.044, 11.34, 10.097], [-2.022, 7.079, 10.003], [-7.97, 5.595, 10.116], [-9.999, 7.06, 10.003], [-5.997, 7.092, 10.149], [0.019, 4.526, 11.755], [-3.941, 4.135, 11.948], [1.285, 2.565, 11.994], [-7.873, 4.236, 12.191], [-5.484, 8.08, 12.376], [-8.133, 10.599, 12.592], [-8.155, 7.36, 12.971], [-1.727, 2.177, 12.815], [-2.134, 6.266, 13.123], [-10.899, 6.983, 13.647], [-5.662, 7.15, 14.281], [1.401, 3.982, 14.435], [-5.573, 4.252, 14.456], [-5.851, 10.003, 14.705], [0.168, 7.167, 15.004], [-1.478, 4.019, 15.488], [-9.935, 7.129, 15.501], [-3.586, 7.772, 15.407], [-7.561, 6.209, 15.775], [-0.652, 0.93, 15.788], [-8.427, 8.765, 17.296], [-1.757, 6.358, 17.575], [-3.539, 3.314, 17.752], [-6.936, 4.04, 18.024], [-5.421, 7.156, 17.812], [0.285, 3.205, 18.062], [-10.216, 5.537, 18.212], [2.221, 6.114, 18.673], [-1.589, 8.102, 20.581], [-4.227, 5.521, 20.561], [-7.71, 6.478, 20.636], [0.842, 1.74, 21.161], [1.773, 8.495, 20.954], [-5.047, 8.787, 20.825], [3.457, 4.073, 20.809], [-0.022, 5.243, 20.803]]}}, {"contact_face": "(0001)", "contact_strains_percent": [3.7, -5.5], "area_angstrom2": 113.3, "formula": "Be63Tb58Te71", "electron_barrier_eV": 0.84, "hole_barrier_eV": 1.56, "interface_energy_J_per_m2": -1.29, "k_mesh": [4, 2, 1], "largest_force_eV_per_angstrom": 0.055, "relaxation_settled": true, "thickest_mixed_layer_angstrom": 4.2, "contact_atoms": 58, "contact_atoms_over_3.6_angstrom_from_the_semiconductors": 20, "structure_from_the_learned_potential": {"lattice_angstrom": [[-8.005, 5.66, 0.0], [-4.002, -11.32, 0.0], [-0.786, -2.986, 44.038]], "species": ["Tb", "Tb", "Tb", "Tb", "Tb", "Tb", "Tb", "Tb", "Tb", "Tb", "Te", "Be", "Te", "Te", "Te", "Te", "Tb", "Tb", "Tb", "Tb", "Tb", "Te", "Tb", "Tb", "Te", "Te", "Te", "Be", "Be", "Te", "Te", "Be", "Be", "Be", "Be", "Be", "Be", "Be", "Be", "Te", "Te", "Te", "Te", "Te", "Te", "Te", "Te", "Te", "Te", "Be", "Be", "Be", "Be", "Be", "Te", "Te", "Te", "Te", "Te", "Be", "Be", "Be", "Be", "Be", "Te", "Te", "Te", "Te", "Te", "Be", "Be", "Be", "Be", "Be", "Te", "Te", "Te", "Te", "Te", "Be", "Be", "Be", "Be", "Be", "Te", "Te", "Te", "Te", "Te", "Be", "Be", "Be", "Be", "Be", "Te", "Te", "Te", "Te", "Te", "Be", "Be", "Be", "Be", "Be", "Te", "Te", "Te", "Te", "Te", "Be", "Be", "Be", "Be", "Be", "Te", "Te", "Te", "Te", "Te", "Be", "Be", "Be", "Be", "Be", "Be", "Be", "Be", "Be", "Te", "Be", "Te", "Te", "Te", "Te", "Te", "Be", "Be", "Te", "Be", "Te", "Te", "Tb", "Tb", "Te", "Tb", "Te", "Be", "Te", "Tb", "Tb", "Tb", "Be", "Tb", "Tb", "Tb", "Tb", "Tb", "Te", "Te", "Be", "Te", "Be", "Tb", "Tb", "Tb", "Tb", "Tb", "Tb", "Tb", "Tb", "Tb", "Tb", "Tb", "Tb", "Tb", "Tb", "Tb", "Tb", "Tb", "Tb", "Tb", "Tb", "Tb", "Tb", "Tb", "Tb", "Tb", "Tb", "Tb", "Tb", "Tb", "Tb"], "cartesian_positions_angstrom": [[-4.672, -2.819, -16.164], [-6.991, -8.451, -16.102], [-1.912, -0.476, -16.042], [-10.902, -3.842, -16.002], [-5.518, 0.511, -15.972], [-7.411, -5.04, -15.974], [-8.317, -1.479, -15.867], [-6.474, 3.994, -15.749], [-1.419, -3.982, -15.791], [-4.191, -6.326, -15.493], [-5.105, -9.453, -13.979], [-9.939, -0.336, -13.86], [-9.281, -5.228, -13.598], [-4.989, 2.381, -13.51], [-6.009, -1.69, -13.575], [-0.801, -1.941, -13.3], [-3.273, -0.014, -12.789], [-3.556, -3.776, -12.775], [-7.676, 0.901, -12.672], [-6.748, -6.988, -12.599], [-8.903, -2.469, -12.392], [-3.665, -6.796, -12.152], [-6.276, 4.268, -11.27], [-5.878, -1.49, -10.557], [-5.978, -4.454, -10.203], [-6.056, -9.596, -10.207], [-1.958, -4.165, -10.086], [-8.006, -5.875, -10.122], [-8.234, -0.195, -10.098], [-6.065, 1.477, -9.955], [-9.96, -4.179, -10.02], [-3.836, 0.127, -10.005], [-3.845, -5.686, -9.981], [-4.123, -10.979, -9.936], [-1.962, -2.846, -8.025], [-5.982, -2.924, -7.977], [-6.042, -8.479, -7.977], [-10.022, -2.874, -7.95], [-6.053, 2.876, -7.918], [-8.044, 4.332, -8.114], [-7.99, -1.478, -8.015], [-3.965, -1.425, -8.03], [-3.99, -7.094, -8.008], [-8.032, -7.076, -7.983], [-6.004, -4.245, -6.004], [-6.004, 1.415, -6.004], [-2.001, -4.245, -6.004], [-6.004, -9.905, -6.004], [-10.006, -4.245, -6.004], [-4.002, 0.0, -6.004], [-8.005, -5.66, -6.004], [0.0, 0.0, -6.004], [-4.002, -5.66, -6.004], [-8.005, 0.0, -6.004], [-4.002, -1.415, -4.002], [-8.005, -7.075, -4.002], [-8.005, 4.245, -4.002], [-4.002, -7.075, -4.002], [-8.005, -1.415, -4.002], [-6.004, -8.49, -4.002], [-6.004, -2.83, -4.002], [-10.006, -2.83, -4.002], [-2.001, -2.83, -4.002], [-6.004, 2.83, -4.002], [-6.004, -9.905, -2.001], [-6.004, -4.245, -2.001], [-10.006, -4.245, -2.001], [-2.001, -4.245, -2.001], [-6.004, 1.415, -2.001], [-4.002, -5.66, -2.001], [-4.002, 0.0, -2.001], [-8.005, 0.0, -2.001], [-4.002, -11.32, -2.001], [-8.005, -5.66, -2.001], [-4.002, -7.075, 0.0], [-4.002, -1.415, 0.0], [-8.005, -1.415, 0.0], [-8.005, 4.245, 0.0], [-8.005, -7.075, 0.0], [-2.001, -2.83, 0.0], [-6.004, -8.49, 0.0], [-6.004, 2.83, 0.0], [-10.006, -2.83, 0.0], [-6.004, -2.83, 0.0], [-2.001, -4.245, 2.001], [-6.004, -9.905, 2.001], [-6.004, 1.415, 2.001], [-10.006, -4.245, 2.001], [-6.004, -4.245, 2.001], [-4.002, -11.32, 2.001], [-4.002, -5.66, 2.001], [-8.005, -5.66, 2.001], [-8.005, 0.0, 2.001], [-4.002, 0.0, 2.001], [-8.005, 4.245, 4.002], [-4.002, -7.075, 4.002], [-8.005, -7.075, 4.002], [-8.005, -1.415, 4.002], [-4.002, -1.415, 4.002], [-10.006, -2.83, 4.002], [-2.001, -2.83, 4.002], [-6.004, -2.83, 4.002], [-6.004, 2.83, 4.002], [-6.004, -8.49, 4.002], [-10.006, -4.245, 6.004], [-2.001, -4.245, 6.004], [-6.004, -4.245, 6.004], [-6.004, 1.415, 6.004], [-6.004, -9.905, 6.004], [-8.005, 0.0, 6.004], [-4.002, -11.32, 6.004], [-4.002, 0.0, 6.004], [-8.005, -5.66, 6.004], [-4.002, -5.66, 6.004], [-4.023, -7.117, 7.951], [-4.005, -1.418, 7.984], [-7.986, 4.247, 8.03], [-8.009, -1.451, 8.016], [-8.005, -7.092, 8.044], [-1.998, -2.785, 7.933], [-5.977, -2.824, 7.983], [-10.037, -2.841, 7.994], [-6.024, -8.527, 7.999], [-5.993, 2.81, 8.038], [-7.957, 0.302, 9.582], [-4.052, -5.572, 9.78], [-8.023, 5.647, 10.021], [-7.936, -5.625, 9.973], [-2.017, -4.235, 9.914], [-4.034, -0.093, 9.989], [-2.045, 1.355, 10.017], [-6.011, -4.171, 10.014], [-10.008, -4.282, 10.079], [-5.954, 1.406, 10.157], [-4.041, -6.958, 11.759], [-5.935, -8.451, 11.886], [-2.212, -2.921, 11.913], [-7.988, 4.09, 12.036], [-10.227, -2.859, 12.019], [-4.118, -1.371, 12.078], [-7.704, -6.724, 12.238], [-5.406, -4.062, 13.131], [-5.531, 2.357, 13.23], [-8.221, -2.447, 13.338], [-9.947, -5.156, 13.739], [-2.306, -4.383, 13.918], [-7.385, 4.028, 14.405], [-5.691, -9.471, 14.115], [-2.137, -1.377, 14.456], [-3.14, -7.469, 14.606], [-6.65, -6.75, 15.711], [-4.512, -1.633, 16.137], [-7.236, -2.717, 16.218], [-6.184, 3.285, 16.518], [-4.139, -4.361, 16.458], [-4.213, -10.64, 16.597], [-3.537, 1.162, 16.524], [-9.13, -5.063, 16.862], [-6.355, 0.113, 17.041], [-2.621, -1.346, 17.181], [-9.861, -0.841, 17.237], [-4.334, -7.343, 17.269], [-8.898, 2.32, 18.87], [-4.563, -2.108, 19.121], [-10.674, -3.271, 19.199], [-7.014, -4.601, 19.284], [-6.284, -8.018, 19.23], [-10.02, -6.664, 19.561], [-1.631, -0.113, 19.616], [-7.949, -1.088, 19.632], [-5.18, 1.34, 19.649], [-3.638, -5.7, 19.7], [-7.275, 1.011, 22.306], [-3.684, -0.132, 22.401], [-11.949, -6.986, 22.405], [-6.349, -2.45, 22.292], [-2.751, -3.463, 22.146], [-9.186, -4.63, 22.215], [-5.624, -5.849, 22.393], [-9.985, -1.335, 22.408], [-8.345, -8.039, 22.37], [-4.763, -9.229, 22.267], [-8.672, 2.45, 25.262], [-5.221, 1.344, 25.245], [-5.52, -11.17, 25.235], [-7.928, -0.988, 25.341], [-4.337, -2.132, 25.153], [-10.794, -3.277, 25.281], [-7.12, -4.378, 25.197], [-3.429, -5.469, 25.136], [-9.797, -6.573, 25.208], [-6.233, -7.854, 25.227]]}, "structure_relaxed_in_r2scan": {"lattice_angstrom": [[-8.005, 5.66, 0.0], [-4.002, -11.32, 0.0], [-0.789, -2.761, 43.966]], "species": ["Tb", "Tb", "Tb", "Tb", "Tb", "Tb", "Tb", "Tb", "Tb", "Tb", "Te", "Be", "Te", "Te", "Te", "Te", "Tb", "Tb", "Tb", "Tb", "Tb", "Te", "Tb", "Tb", "Te", "Te", "Te", "Be", "Be", "Te", "Te", "Be", "Be", "Be", "Be", "Be", "Be", "Be", "Be", "Te", "Te", "Te", "Te", "Te", "Te", "Te", "Te", "Te", "Te", "Be", "Be", "Be", "Be", "Be", "Te", "Te", "Te", "Te", "Te", "Be", "Be", "Be", "Be", "Be", "Te", "Te", "Te", "Te", "Te", "Be", "Be", "Be", "Be", "Be", "Te", "Te", "Te", "Te", "Te", "Be", "Be", "Be", "Be", "Be", "Te", "Te", "Te", "Te", "Te", "Be", "Be", "Be", "Be", "Be", "Te", "Te", "Te", "Te", "Te", "Be", "Be", "Be", "Be", "Be", "Te", "Te", "Te", "Te", "Te", "Be", "Be", "Be", "Be", "Be", "Te", "Te", "Te", "Te", "Te", "Be", "Be", "Be", "Be", "Be", "Be", "Be", "Be", "Be", "Te", "Be", "Te", "Te", "Te", "Te", "Te", "Be", "Be", "Te", "Be", "Te", "Te", "Tb", "Tb", "Te", "Tb", "Te", "Be", "Te", "Tb", "Tb", "Tb", "Be", "Tb", "Tb", "Tb", "Tb", "Tb", "Te", "Te", "Be", "Te", "Be", "Tb", "Tb", "Tb", "Tb", "Tb", "Tb", "Tb", "Tb", "Tb", "Tb", "Tb", "Tb", "Tb", "Tb", "Tb", "Tb", "Tb", "Tb", "Tb", "Tb", "Tb", "Tb", "Tb", "Tb", "Tb", "Tb", "Tb", "Tb", "Tb", "Tb"], "cartesian_positions_angstrom": [[-4.655, -2.97, -16.222], [-6.953, -8.514, -16.222], [-1.882, -0.563, -16.034], [-10.887, -3.941, -16.123], [-5.453, 0.382, -16.013], [-7.372, -5.092, -16.087], [-8.269, -1.571, -15.825], [-6.456, 3.86, -15.768], [-1.46, -4.104, -15.895], [-4.203, -6.443, -15.436], [-5.076, -9.474, -14.033], [-9.944, -0.372, -13.829], [-9.23, -5.251, -13.708], [-4.934, 2.224, -13.569], [-5.945, -1.719, -13.583], [-0.806, -2.078, -13.447], [-3.072, -0.066, -12.679], [-3.535, -3.805, -12.866], [-7.664, 0.833, -12.707], [-6.798, -7.126, -12.614], [-8.891, -2.51, -12.397], [-3.664, -6.807, -12.132], [-6.333, 4.304, -11.491], [-5.826, -1.459, -10.598], [-6.022, -4.423, -10.146], [-6.057, -9.553, -10.134], [-1.957, -4.135, -10.075], [-8.062, -5.88, -10.135], [-8.202, -0.138, -10.077], [-6.09, 1.541, -9.929], [-10.0, -4.222, -10.023], [-3.885, 0.25, -9.974], [-3.867, -5.629, -9.992], [-4.206, -11.11, -10.132], [-1.95, -2.807, -8.025], [-5.98, -2.919, -8.004], [-6.041, -8.425, -7.969], [-10.03, -2.889, -7.998], [-6.082, 2.915, -7.917], [-8.055, 4.367, -8.062], [-8.0, -1.467, -8.016], [-3.972, -1.39, -8.026], [-3.982, -7.067, -8.01], [-8.041, -7.052, -7.966], [-6.004, -4.245, -6.004], [-6.004, 1.415, -6.004], [-2.001, -4.245, -6.004], [-6.004, -9.905, -6.004], [-10.006, -4.245, -6.004], [-4.002, 0.0, -6.004], [-8.005, -5.66, -6.004], [0.0, 0.0, -6.004], [-4.002, -5.66, -6.004], [-8.005, 0.0, -6.004], [-4.002, -1.415, -4.002], [-8.005, -7.075, -4.002], [-8.005, 4.245, -4.002], [-4.002, -7.075, -4.002], [-8.005, -1.415, -4.002], [-6.004, -8.49, -4.002], [-6.004, -2.83, -4.002], [-10.006, -2.83, -4.002], [-2.001, -2.83, -4.002], [-6.004, 2.83, -4.002], [-6.004, -9.905, -2.001], [-6.004, -4.245, -2.001], [-10.006, -4.245, -2.001], [-2.001, -4.245, -2.001], [-6.004, 1.415, -2.001], [-4.002, -5.66, -2.001], [-4.002, 0.0, -2.001], [-8.005, 0.0, -2.001], [-4.002, -11.32, -2.001], [-8.005, -5.66, -2.001], [-4.002, -7.075, 0.0], [-4.002, -1.415, 0.0], [-8.005, -1.415, 0.0], [-8.005, 4.245, 0.0], [-8.005, -7.075, 0.0], [-2.001, -2.83, 0.0], [-6.004, -8.49, 0.0], [-6.004, 2.83, 0.0], [-10.006, -2.83, 0.0], [-6.004, -2.83, 0.0], [-2.001, -4.245, 2.001], [-6.004, -9.905, 2.001], [-6.004, 1.415, 2.001], [-10.006, -4.245, 2.001], [-6.004, -4.245, 2.001], [-4.002, -11.32, 2.001], [-4.002, -5.66, 2.001], [-8.005, -5.66, 2.001], [-8.005, 0.0, 2.001], [-4.002, 0.0, 2.001], [-8.005, 4.245, 4.002], [-4.002, -7.075, 4.002], [-8.005, -7.075, 4.002], [-8.005, -1.415, 4.002], [-4.002, -1.415, 4.002], [-10.006, -2.83, 4.002], [-2.001, -2.83, 4.002], [-6.004, -2.83, 4.002], [-6.004, 2.83, 4.002], [-6.004, -8.49, 4.002], [-10.006, -4.245, 6.004], [-2.001, -4.245, 6.004], [-6.004, -4.245, 6.004], [-6.004, 1.415, 6.004], [-6.004, -9.905, 6.004], [-8.005, 0.0, 6.004], [-4.002, -11.32, 6.004], [-4.002, 0.0, 6.004], [-8.005, -5.66, 6.004], [-4.002, -5.66, 6.004], [-4.02, -7.111, 7.94], [-3.996, -1.41, 7.985], [-7.995, 4.258, 8.031], [-8.015, -1.438, 8.005], [-8.015, -7.087, 8.04], [-1.994, -2.786, 7.958], [-5.978, -2.813, 7.996], [-10.034, -2.85, 8.018], [-6.028, -8.523, 8.026], [-6.004, 2.813, 8.057], [-7.976, 0.306, 9.609], [-4.056, -5.587, 9.802], [-8.023, 5.648, 10.075], [-7.954, -5.612, 10.0], [-2.033, -4.218, 9.938], [-4.028, -0.088, 10.03], [-2.045, 1.38, 10.043], [-6.014, -4.182, 9.979], [-10.018, -4.26, 10.055], [-5.961, 1.404, 10.131], [-4.029, -6.978, 11.753], [-5.93, -8.423, 11.95], [-2.222, -2.89, 11.957], [-8.005, 4.118, 12.068], [-10.278, -2.938, 12.077], [-4.127, -1.369, 12.108], [-7.71, -6.703, 12.238], [-5.427, -4.103, 13.15], [-5.578, 2.406, 13.272], [-8.195, -2.474, 13.332], [-9.886, -5.121, 13.88], [-2.372, -4.399, 13.926], [-7.397, 4.042, 14.42], [-5.685, -9.492, 14.139], [-2.115, -1.435, 14.526], [-3.146, -7.462, 14.609], [-6.684, -6.776, 15.744], [-4.55, -1.628, 16.203], [-7.298, -2.706, 16.222], [-6.196, 3.323, 16.513], [-4.229, -4.405, 16.483], [-4.235, -10.73, 16.694], [-3.548, 1.186, 16.512], [-9.096, -5.1, 16.936], [-6.31, 0.093, 17.066], [-2.591, -1.255, 17.213], [-9.881, -0.821, 17.255], [-4.319, -7.385, 17.309], [-8.99, 2.339, 18.748], [-4.57, -2.112, 19.099], [-10.659, -3.269, 19.173], [-6.985, -4.618, 19.32], [-6.259, -8.036, 19.249], [-10.108, -6.691, 19.612], [-1.676, -0.179, 19.745], [-7.917, -1.1, 19.642], [-5.022, 1.317, 19.672], [-3.641, -5.754, 19.728], [-7.284, 1.079, 22.15], [-3.734, -0.088, 22.502], [-11.858, -6.964, 22.496], [-6.302, -2.452, 22.29], [-2.7, -3.349, 22.006], [-9.154, -4.56, 22.167], [-5.599, -5.827, 22.456], [-9.991, -1.3, 22.388], [-8.268, -7.995, 22.327], [-4.722, -9.233, 22.225], [-8.698, 2.459, 25.173], [-5.353, 1.413, 25.135], [-5.499, -11.149, 25.097], [-7.882, -0.976, 25.185], [-4.329, -2.157, 25.084], [-10.796, -3.244, 25.194], [-7.164, -4.367, 25.179], [-3.384, -5.398, 25.022], [-9.746, -6.504, 25.099], [-6.204, -7.905, 25.166]]}}, {"contact_face": "(0001)", "contact_strains_percent": [3.7, -5.5], "area_angstrom2": 113.3, "formula": "Be62Tb49Te69", "electron_barrier_eV": 0.88, "hole_barrier_eV": 1.53, "interface_energy_J_per_m2": -1.12, "depth_of_the_deepest_atom_whose_bonding_differs_from_the_bulks_angstrom": 4.0, "k_mesh": [4, 2, 1], "largest_force_eV_per_angstrom": 0.062, "relaxation_settled": true, "thickest_mixed_layer_angstrom": 4.3, "contact_atoms": 49, "contact_atoms_over_3.6_angstrom_from_the_semiconductors": 13, "structure_from_the_learned_potential": {"lattice_angstrom": [[4.002, 5.66, 0.0], [-12.007, 11.32, 0.0], [-5.094, 5.32, 40.298]], "species": ["Tb", "Tb", "Tb", "Tb", "Tb", "Tb", "Tb", "Tb", "Tb", "Tb", "Be", "Te", "Te", "Te", "Te", "Tb", "Tb", "Tb", "Tb", "Tb", "Tb", "Tb", "Tb", "Be", "Be", "Te", "Te", "Te", "Te", "Te", "Be", "Be", "Be", "Te", "Be", "Be", "Be", "Be", "Te", "Te", "Te", "Te", "Te", "Te", "Te", "Te", "Te", "Be", "Be", "Be", "Be", "Be", "Te", "Te", "Te", "Te", "Te", "Be", "Be", "Be", "Be", "Be", "Te", "Te", "Te", "Te", "Te", "Be", "Be", "Be", "Be", "Be", "Te", "Te", "Te", "Te", "Te", "Be", "Be", "Be", "Be", "Be", "Te", "Te", "Te", "Te", "Te", "Be", "Be", "Be", "Be", "Be", "Te", "Te", "Te", "Te", "Te", "Be", "Be", "Be", "Be", "Be", "Te", "Te", "Te", "Te", "Te", "Be", "Be", "Be", "Be", "Be", "Te", "Te", "Te", "Te", "Te", "Be", "Be", "Be", "Be", "Be", "Be", "Te", "Be", "Be", "Te", "Be", "Te", "Be", "Te", "Te", "Be", "Be", "Te", "Te", "Be", "Be", "Te", "Te", "Te", "Tb", "Te", "Be", "Te", "Te", "Te", "Tb", "Tb", "Tb", "Tb", "Tb", "Tb", "Tb", "Tb", "Tb", "Tb", "Te", "Be", "Be", "Tb", "Tb", "Tb", "Tb", "Tb", "Tb", "Tb", "Tb", "Tb", "Tb", "Tb", "Tb", "Tb", "Tb", "Tb", "Tb", "Tb", "Tb", "Tb", "Tb"], "cartesian_positions_angstrom": [[-11.871, 9.987, -15.782], [-9.971, 12.942, -15.791], [-2.071, 6.951, -15.905], [-0.068, 9.68, -15.9], [-4.27, 9.93, -15.524], [-7.649, 10.584, -15.666], [1.574, 6.499, -15.575], [-6.123, 7.084, -15.336], [-0.573, 3.711, -15.419], [-5.497, 13.267, -15.068], [1.346, 8.364, -13.582], [-9.896, 10.531, -13.473], [-2.048, 9.971, -13.454], [1.946, 3.962, -13.445], [-2.464, 5.144, -13.39], [-0.167, 1.218, -12.602], [-3.848, 7.712, -12.448], [-6.974, 9.197, -12.608], [-8.044, 12.846, -12.39], [0.108, 6.275, -12.458], [-4.372, 11.423, -11.978], [-4.153, 4.076, -11.064], [-9.796, 10.123, -10.48], [-5.247, 9.34, -10.38], [-7.017, 10.707, -10.373], [-5.94, 6.957, -10.303], [-10.205, 13.102, -10.181], [-1.887, 7.154, -10.112], [1.943, 7.147, -10.019], [-6.129, 12.902, -9.973], [3.914, 5.759, -9.992], [0.005, 5.835, -9.579], [-5.949, 8.369, -8.058], [-3.999, 9.852, -8.214], [-10.0, 14.158, -7.98], [-1.994, 8.501, -7.958], [-5.956, 14.188, -7.893], [-2.071, 2.875, -7.889], [-7.996, 15.612, -8.019], [-7.905, 9.916, -8.019], [-4.018, 4.262, -8.006], [-0.016, 4.195, -7.932], [-6.004, 12.735, -6.004], [-2.001, 7.075, -6.004], [-6.004, 7.075, -6.004], [-10.006, 12.735, -6.004], [2.001, 7.075, -6.004], [-8.005, 11.32, -6.004], [-4.002, 5.66, -6.004], [-4.002, 11.32, -6.004], [-12.007, 11.32, -6.004], [0.0, 5.66, -6.004], [-8.005, 9.905, -4.002], [-4.002, 4.245, -4.002], [-4.002, 9.905, -4.002], [-8.005, 15.566, -4.002], [0.0, 4.245, -4.002], [-6.004, 14.15, -4.002], [-2.001, 8.49, -4.002], [-6.004, 8.49, -4.002], [2.001, 2.83, -4.002], [-2.001, 2.83, -4.002], [-6.004, 12.735, -2.001], [-2.001, 7.075, -2.001], [-6.004, 7.075, -2.001], [-10.006, 12.735, -2.001], [2.001, 7.075, -2.001], [-8.005, 11.32, -2.001], [-4.002, 5.66, -2.001], [-4.002, 11.32, -2.001], [-12.007, 11.32, -2.001], [0.0, 5.66, -2.001], [-8.005, 9.905, 0.0], [-4.002, 4.245, 0.0], [-4.002, 9.905, 0.0], [-8.005, 15.566, 0.0], [0.0, 4.245, 0.0], [-6.004, 14.15, 0.0], [-2.001, 8.49, 0.0], [-6.004, 8.49, 0.0], [2.001, 2.83, 0.0], [-2.001, 2.83, 0.0], [-6.004, 12.735, 2.001], [-2.001, 7.075, 2.001], [-6.004, 7.075, 2.001], [-10.006, 12.735, 2.001], [2.001, 7.075, 2.001], [-8.005, 11.32, 2.001], [-4.002, 5.66, 2.001], [-4.002, 11.32, 2.001], [-12.007, 11.32, 2.001], [0.0, 5.66, 2.001], [-8.005, 9.905, 4.002], [-4.002, 4.245, 4.002], [-4.002, 9.905, 4.002], [-8.005, 15.566, 4.002], [0.0, 4.245, 4.002], [-6.004, 14.15, 4.002], [-2.001, 8.49, 4.002], [-6.004, 8.49, 4.002], [-10.006, 14.15, 4.002], [-2.001, 2.83, 4.002], [-6.004, 12.735, 6.004], [-2.001, 7.075, 6.004], [-6.004, 7.075, 6.004], [-10.006, 12.735, 6.004], [2.001, 7.075, 6.004], [-8.005, 11.32, 6.004], [-4.002, 5.66, 6.004], [-4.002, 11.32, 6.004], [-12.007, 11.32, 6.004], [0.0, 5.66, 6.004], [-7.978, 9.886, 7.975], [-4.018, 4.21, 8.003], [-8.009, 15.589, 8.042], [-0.014, 4.223, 8.045], [-4.005, 9.901, 8.059], [-9.999, 14.203, 7.915], [-6.011, 14.189, 7.955], [-5.993, 8.488, 7.958], [-2.019, 2.793, 8.016], [-2.001, 8.442, 8.023], [-7.999, 11.393, 9.845], [-9.988, 12.747, 9.837], [-4.044, 5.641, 9.952], [-7.994, 17.061, 9.993], [-6.027, 7.056, 9.94], [-4.021, 11.325, 10.061], [-6.01, 12.829, 10.014], [0.047, 5.508, 10.115], [-1.981, 6.952, 10.036], [1.961, 7.044, 10.08], [-5.951, 8.492, 11.832], [-5.989, 14.388, 11.901], [-7.93, 10.038, 11.968], [-4.096, 4.245, 11.966], [-2.045, 8.413, 11.946], [-2.047, 2.857, 12.036], [-3.993, 9.89, 12.112], [0.138, 3.965, 12.234], [-7.796, 16.108, 12.318], [-8.917, 13.176, 12.594], [-6.258, 7.15, 13.88], [-4.209, 5.669, 13.941], [-6.181, 13.011, 13.939], [-2.222, 7.002, 14.044], [1.391, 7.488, 14.213], [1.856, 4.629, 14.715], [-5.922, 10.084, 14.669], [-9.449, 10.19, 14.738], [0.334, 1.758, 14.747], [-2.356, 9.992, 15.192], [-2.319, 4.302, 15.98], [-8.391, 13.177, 16.183], [-4.257, 12.994, 16.279], [-4.39, 7.243, 16.363], [-0.569, 7.2, 16.61], [-7.719, 16.311, 16.584], [-7.44, 10.114, 16.943], [0.454, 3.614, 16.883], [-5.629, 15.19, 18.797], [-4.437, 10.308, 18.263], [-4.912, 4.476, 18.647], [0.943, 1.492, 18.825], [2.67, 4.292, 19.01], [-6.508, 7.754, 19.019], [-0.667, 4.885, 19.074], [-7.367, 12.181, 19.175], [-2.94, 7.23, 19.407], [1.556, 7.749, 19.138], [-2.815, 4.302, 21.828], [-0.57, 6.985, 22.033], [-5.383, 6.626, 22.027], [-3.328, 9.49, 21.853], [-6.886, 9.837, 21.733], [-9.636, 11.764, 21.866], [-4.846, 12.684, 21.515], [-7.601, 14.591, 21.803], [0.778, 3.507, 21.847], [2.813, 6.407, 22.045]]}, "structure_relaxed_in_r2scan": {"lattice_angstrom": [[4.002, 5.66, 0.0], [-12.007, 11.32, 0.0], [-5.13, 5.372, 40.178]], "species": ["Tb", "Tb", "Tb", "Tb", "Tb", "Tb", "Tb", "Tb", "Tb", "Tb", "Be", "Te", "Te", "Te", "Te", "Tb", "Tb", "Tb", "Tb", "Tb", "Tb", "Tb", "Tb", "Be", "Be", "Te", "Te", "Te", "Te", "Te", "Be", "Be", "Be", "Te", "Be", "Be", "Be", "Be", "Te", "Te", "Te", "Te", "Te", "Te", "Te", "Te", "Te", "Be", "Be", "Be", "Be", "Be", "Te", "Te", "Te", "Te", "Te", "Be", "Be", "Be", "Be", "Be", "Te", "Te", "Te", "Te", "Te", "Be", "Be", "Be", "Be", "Be", "Te", "Te", "Te", "Te", "Te", "Be", "Be", "Be", "Be", "Be", "Te", "Te", "Te", "Te", "Te", "Be", "Be", "Be", "Be", "Be", "Te", "Te", "Te", "Te", "Te", "Be", "Be", "Be", "Be", "Be", "Te", "Te", "Te", "Te", "Te", "Be", "Be", "Be", "Be", "Be", "Te", "Te", "Te", "Te", "Te", "Be", "Be", "Be", "Be", "Be", "Be", "Te", "Be", "Be", "Te", "Be", "Te", "Be", "Te", "Te", "Be", "Be", "Te", "Te", "Be", "Be", "Te", "Te", "Te", "Tb", "Te", "Be", "Te", "Te", "Te", "Tb", "Tb", "Tb", "Tb", "Tb", "Tb", "Tb", "Tb", "Tb", "Tb", "Te", "Be", "Be", "Tb", "Tb", "Tb", "Tb", "Tb", "Tb", "Tb", "Tb", "Tb", "Tb", "Tb", "Tb", "Tb", "Tb", "Tb", "Tb", "Tb", "Tb", "Tb", "Tb"], "cartesian_positions_angstrom": [[-11.888, 9.936, -15.831], [-9.976, 12.881, -16.029], [-2.02, 6.919, -15.834], [-0.038, 9.709, -15.875], [-4.207, 9.939, -15.567], [-7.586, 10.617, -15.696], [1.516, 6.46, -15.606], [-6.083, 7.169, -15.362], [-0.606, 3.614, -15.414], [-5.44, 13.301, -15.091], [1.249, 8.267, -13.569], [-9.851, 10.559, -13.532], [-2.06, 10.017, -13.454], [1.988, 3.855, -13.517], [-2.413, 5.03, -13.306], [-0.17, 1.185, -12.59], [-3.778, 7.701, -12.475], [-6.992, 9.207, -12.641], [-8.045, 12.87, -12.418], [0.202, 6.063, -12.378], [-4.385, 11.433, -11.98], [-4.187, 3.964, -11.064], [-9.807, 10.149, -10.547], [-5.216, 9.335, -10.429], [-6.988, 10.73, -10.403], [-5.948, 6.987, -10.329], [-10.226, 13.121, -10.164], [-1.907, 7.194, -10.103], [1.927, 7.201, -9.971], [-6.153, 12.93, -9.966], [3.875, 5.776, -9.995], [-0.017, 5.745, -9.715], [-5.96, 8.398, -8.09], [-4.002, 9.865, -8.156], [-10.019, 14.192, -7.997], [-1.989, 8.498, -7.988], [-5.99, 14.204, -7.907], [-2.044, 2.88, -7.907], [-8.004, 15.642, -8.009], [-7.927, 9.912, -8.029], [-4.006, 4.266, -7.979], [-0.019, 4.239, -7.913], [-6.004, 12.735, -6.004], [-2.001, 7.075, -6.004], [-6.004, 7.075, -6.004], [-10.006, 12.735, -6.004], [2.001, 7.075, -6.004], [-8.005, 11.32, -6.004], [-4.002, 5.66, -6.004], [-4.002, 11.32, -6.004], [-12.007, 11.32, -6.004], [0.0, 5.66, -6.004], [-8.005, 9.905, -4.002], [-4.002, 4.245, -4.002], [-4.002, 9.905, -4.002], [-8.005, 15.566, -4.002], [0.0, 4.245, -4.002], [-6.004, 14.15, -4.002], [-2.001, 8.49, -4.002], [-6.004, 8.49, -4.002], [2.001, 2.83, -4.002], [-2.001, 2.83, -4.002], [-6.004, 12.735, -2.001], [-2.001, 7.075, -2.001], [-6.004, 7.075, -2.001], [-10.006, 12.735, -2.001], [2.001, 7.075, -2.001], [-8.005, 11.32, -2.001], [-4.002, 5.66, -2.001], [-4.002, 11.32, -2.001], [-12.007, 11.32, -2.001], [0.0, 5.66, -2.001], [-8.005, 9.905, 0.0], [-4.002, 4.245, 0.0], [-4.002, 9.905, 0.0], [-8.005, 15.566, 0.0], [0.0, 4.245, 0.0], [-6.004, 14.15, 0.0], [-2.001, 8.49, 0.0], [-6.004, 8.49, 0.0], [2.001, 2.83, 0.0], [-2.001, 2.83, 0.0], [-6.004, 12.735, 2.001], [-2.001, 7.075, 2.001], [-6.004, 7.075, 2.001], [-10.006, 12.735, 2.001], [2.001, 7.075, 2.001], [-8.005, 11.32, 2.001], [-4.002, 5.66, 2.001], [-4.002, 11.32, 2.001], [-12.007, 11.32, 2.001], [0.0, 5.66, 2.001], [-8.005, 9.905, 4.002], [-4.002, 4.245, 4.002], [-4.002, 9.905, 4.002], [-8.005, 15.566, 4.002], [0.0, 4.245, 4.002], [-6.004, 14.15, 4.002], [-2.001, 8.49, 4.002], [-6.004, 8.49, 4.002], [-10.006, 14.15, 4.002], [-2.001, 2.83, 4.002], [-6.004, 12.735, 6.004], [-2.001, 7.075, 6.004], [-6.004, 7.075, 6.004], [-10.006, 12.735, 6.004], [2.001, 7.075, 6.004], [-8.005, 11.32, 6.004], [-4.002, 5.66, 6.004], [-4.002, 11.32, 6.004], [-12.007, 11.32, 6.004], [0.0, 5.66, 6.004], [-7.98, 9.902, 7.97], [-4.01, 4.223, 7.999], [-8.011, 15.6, 8.032], [-0.006, 4.23, 8.038], [-4.002, 9.909, 8.04], [-9.993, 14.191, 7.944], [-6.013, 14.191, 7.976], [-5.998, 8.499, 7.966], [-2.011, 2.797, 8.039], [-1.995, 8.451, 8.034], [-8.007, 11.38, 9.886], [-9.982, 12.745, 9.856], [-4.044, 5.662, 9.967], [-7.982, 17.061, 10.041], [-6.032, 7.074, 9.933], [-4.031, 11.341, 10.056], [-6.025, 12.844, 10.014], [0.072, 5.502, 10.153], [-1.972, 6.969, 10.027], [1.971, 7.065, 10.082], [-5.974, 8.493, 11.855], [-5.992, 14.422, 11.932], [-7.932, 10.036, 11.974], [-4.105, 4.279, 11.967], [-2.051, 8.427, 11.944], [-2.038, 2.9, 12.056], [-4.008, 9.888, 12.062], [0.152, 3.985, 12.225], [-7.786, 16.133, 12.34], [-8.935, 13.26, 12.672], [-6.222, 7.162, 13.88], [-4.178, 5.729, 13.93], [-6.18, 13.026, 13.95], [-2.181, 7.017, 14.017], [1.444, 7.52, 14.187], [1.795, 4.655, 14.864], [-5.902, 10.093, 14.731], [-9.402, 10.196, 14.837], [0.372, 1.732, 14.874], [-2.334, 9.978, 15.068], [-2.292, 4.322, 16.009], [-8.385, 13.21, 16.194], [-4.191, 13.02, 16.289], [-4.356, 7.275, 16.366], [-0.512, 7.148, 16.623], [-7.729, 16.239, 16.631], [-7.395, 10.03, 17.013], [0.375, 3.639, 16.971], [-5.639, 15.202, 18.816], [-4.371, 10.313, 18.154], [-4.92, 4.451, 18.627], [0.944, 1.458, 18.832], [2.565, 4.278, 18.993], [-6.485, 7.869, 18.995], [-0.771, 4.838, 19.181], [-7.304, 12.112, 19.111], [-2.939, 7.218, 19.385], [1.546, 7.709, 19.056], [-2.798, 4.233, 21.801], [-0.554, 7.028, 21.883], [-5.454, 6.587, 21.897], [-3.408, 9.53, 21.668], [-6.897, 9.838, 21.712], [-9.621, 11.785, 21.814], [-4.845, 12.716, 21.408], [-7.614, 14.565, 21.67], [0.761, 3.508, 21.798], [2.821, 6.421, 21.927]]}}], "notes_on_the_results": {"notes": ["in cells 1, 2 and 3 the two interfaces together are rich in the semiconductor's anions, as the search could choose among a face's endings and add atoms; a real contact with fewer to draw on could have another barrier", "in all of its cells the two crystals have mixed, so the interface isn't abrupt: the barrier there is that of the mixed layer found, and not of the contact's own crystal and face, and the interface energy includes the heat of that reaction, as far as this thin cell and short search let it go", "the search could add or remove atoms at the chemical potentials given, as if from a reservoir, and the interface energy includes what that gained; had the two crystals been their only source, with pure elements left over, the same cells would give −1.05 J/m², or less if those elements reacted in turn", "in cell 1 the thin contact has sheared, changed its structure or lost its order, as most atoms in its middle have left its crystal's sites, and the interface energy includes what that gained"]}, "run_times": ["structure search with the learned potential PET-MAD, 3 runs (151 to 192 atoms): 462 to 617 s each on 16 vCPUs (AMD EPYC, Intel Xeon).", "r²SCAN relaxation in our DFT code, 2 runs (151 to 180 atoms): 228 to 378 s each on 16 vCPUs (AMD EPYC, Intel Xeon).", "r²SCAN single point in our DFT code (151 atoms): 1,205 s on 16 vCPUs (Intel Xeon).", "r²SCAN relaxation in our DFT code (192 atoms): 723 s on 60 vCPUs (Intel Xeon).", "r²SCAN single point in our DFT code, 2 runs (180 to 192 atoms): 179 to 233 s each on 60 vCPUs (AMD EPYC, Intel Xeon)."]}